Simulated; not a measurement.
{"property": "how strain changes a point defect's energies", "host": "fcc Al", "formula": "Al", "defect": "Sb on a site of Al", "symbol": "Sb_Al", "method": "Plane-wave PAW DFT, in a supercell of 108 sites with 8×8×8 k-points, Methfessel–Paxton smearing of 0.2 eV and the defect's own symmetry, at 0 K and without vibrations, dispersion or spin–orbit coupling. It started on that site and was rattled and relaxed, and no other site was searched. PBEsol relaxed the atoms to 0.005 eV/Å without strain, and to 0.01 at each strain of the series. r²SCAN and RPBE each moved the atoms again, without strain. Each method has its own lattice and elastic constants, and its cutoff's middle is 390 eV in PBEsol, 450 eV in r²SCAN and 390 eV in RPBE. Each relaxed cell was searched for lower electronic states of that symmetry. A strained one starts from the unstrained structure and magnetic order, so another form may come lower under strain. Dipoles come from the stress less the perfect supercell's, averaged over the defect's own symmetry.", "known_error": "On about 4×4×4 k-points the main method (PBEsol, or RPBE in Fe, Co and Ni) missed 63 measured volumes of solutes and vacancies in elemental metals by just over 25% of their mean size on average, with every clear sign right, which narrowly fails a mark that was set beforehand. It was worst in iron and for both vacancies that were checked, whose contractions came out about twice the measured ones. No compound was checked. The series' departures from straight lines depend on the k-mesh, and are unsure.", "definitions": "Strain and stress are positive in tension. The conventional cell's a lies along x and its b in the plane of x and y, and tensors are listed as xx, yy, zz, yz, xz and xy. The elastic dipole is minus the formation energy's slope in the strain, with the atoms' chemical potentials fixed. The relaxation volume is that energy's slope in the pressure, where 1 Å³ is 6.24 meV/GPa. It's the crystal's change of volume at a fixed number of sites. An atom's listed neighbours are only its nearest, and may leave out bonds that are over about a tenth longer. Under biaxial strain the crystal is a film on the named plane with a free face, and under uniaxial stress a bar along the named direction with free sides, both by linear elasticity.", "notes": [], "host_crystal": {"space_group": "Fm-3m", "a_b_c_Å": {"PBEsol": [4.015, 4.015, 4.015], "r²SCAN": [3.994, 3.994, 3.994], "RPBE": [4.065, 4.065, 4.065]}, "volume_per_atom_Å3": {"PBEsol": 16.18, "r²SCAN": 15.93, "RPBE": 16.8}, "bulk_modulus_GPa": {"PBEsol": 82, "r²SCAN": 92, "RPBE": 76}, "elastic_constants_in_PBEsol_GPa": {"C11": 118, "C12": 64, "C44": 36}}, "structure_in_PBEsol": {"point_group_within_0.04_Å": "m-3m", "in_words": "One Sb has 12 Al at 2.93 Å, and lies on a site of Al, which in the perfect crystal has 12 neighbours at a mean 2.84 Å.", "nearest_atoms_Å": ["Sb 0.00 0.00 0.00", "Al 2.07 2.07 0.00", "Al 2.07 0.00 2.07", "Al 2.07 0.00 -2.07", "Al -2.07 2.07 0.00", "Al -2.07 -2.07 0.00", "Al 0.00 -2.07 -2.07", "Al -2.07 0.00 2.07", "Al 0.00 2.07 2.07", "Al 0.00 -2.07 2.07", "Al 2.07 -2.07 0.00", "Al -2.07 0.00 -2.07", "Al 0.00 2.07 -2.07"]}, "Bader_charges_and_volumes_in_PBEsol": "Sb -1.30 e and 27.5 Å³", "elastic_dipole_eV": {"PBEsol": [6.3, 6.3, 6.3, 0.0, 0.0, 0.0], "r²SCAN": [6.9, 6.9, 6.9, 0.0, 0.0, 0.0], "RPBE": [6.4, 6.4, 6.4, 0.0, 0.0, 0.0]}, "relaxation_volume_Å3": {"PBEsol": 12.4, "r²SCAN": 12.1, "RPBE": 13.6}, "slopes_of_the_formation_energy": {"meV_per_%_of_biaxial_strain": {"(1 1 1)": {"PBEsol": -71, "r²SCAN": -83, "RPBE": -70}}, "meV_per_%_of_strain_under_uniaxial_stress": {"[1 0 0]": {"PBEsol": -19, "r²SCAN": -24, "RPBE": -19}}}, "agreement_of_the_methods": "Each of the defect's volumes and slopes has 3 methods. Of the 3 that aren't close to zero, they agree on every sign, and their range is a median 16% of the largest size.", "series_in_PBEsol": {"hydrostatic_pressure": {"volume_change_%": [-1.5, 0.0, 1.5], "pressure_GPa": [1.28, 0.0, -1.19], "defect": {"change_in_formation_energy_meV": [97, 0, -94], "mean_distance_from_Sb_to_its_12_nearest_Al_Å": [2.915, 2.93, 2.944]}}, "biaxial_strain_on_(1 1 1)": {"strain_%": [-2.0, -1.0, 0.0, 1.0, 2.0], "stress_GPa": [-3.16, -1.48, 0.0, 1.28, 2.36], "volume_change_per_unit_strain": 1.12, "defect": {"change_in_formation_energy_meV": [147, 73, 0, -67, -135], "mean_distance_from_Sb_to_its_12_nearest_Al_Å": [2.908, 2.919, 2.93, 2.942, 2.955]}}, "uniaxial_stress_along_[1 0 0]": {"strain_%": [-1.0, 0.0, 1.0], "stress_GPa": [-0.74, 0.0, 0.73], "volume_change_per_unit_strain": 0.3, "defect": {"change_in_formation_energy_meV": [19, 0, -18], "mean_distance_from_Sb_to_its_12_nearest_Al_Å": [2.927, 2.93, 2.933]}}}, "run_times": ["PBEsol relaxation, in the DFT code (108 atoms): 40 s on 16 vCPUs (Intel Xeon).", "PBEsol relaxation and search for lower states of the perfect supercell, in the DFT code (108 atoms): 41 s on 16 vCPUs (AMD EPYC).", "PBEsol relaxation and search for lower states, in the DFT code (108 atoms): 220 s on 16 vCPUs (Intel Xeon).", "PBEsol relaxations and searches for lower states under strain of the perfect supercell, in the DFT code, 3 runs (108 atoms): 75 to 304 s each on 16 vCPUs (AMD EPYC).", "PBEsol relaxations and searches for lower states under strain, in the DFT code, 3 runs (108 atoms): 266 to 705 s each on 16 vCPUs (AMD EPYC, Intel Xeon).", "r²SCAN relaxation and search for lower states of the perfect supercell, in the DFT code (108 atoms): 57 s on 16 vCPUs (AMD EPYC).", "r²SCAN relaxation and search for lower states, in the DFT code (108 atoms): 376 s on 16 vCPUs (Intel Xeon).", "RPBE relaxation and search for lower states of the perfect supercell, in the DFT code (108 atoms): 39 s on 16 vCPUs (AMD EPYC).", "RPBE relaxation and search for lower states, in the DFT code (108 atoms): 88 s on 16 vCPUs (Intel Xeon)."]}